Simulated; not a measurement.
{"formula": "RbAgCuBr6", "space_group": "Cm", "property": "relaxed structure and formation energy", "method": {"name": "r²SCAN+rVV10", "program": "dft"}, "notes": ["DFT took every step of the relaxation. No distortion of lower symmetry was looked for, except any that an order of spins or orbitals brings, so the crystal may be unstable against one.", "The hull is built from a list of measured and predicted phases of these elements, in the same method. Most of those were relaxed by a learned potential and then loosely by DFT, which in a few left the potential's cell as it was.", "In our tests the cohesive energies of 22 transition metals missed by 0.4 eV per atom on average, and a compound carries its elements' errors in proportion.", "A label such as Br1 counts that element's sites, in the structure's order.", "The formation energy is relative to bcc Rb, fcc Ag, fcc Cu and solid Br₂.", "Our list of phases has no other structure of this formula, so none was compared.", "r²SCAN binds monovalent Cu in halides too weakly against divalent Cu and the metal, by 0.3 to 0.5 eV for each Cu atom in our tests against measurement. So it makes the real CuCl, CuBr and CuI unstable, and halides with less Cu too stable.", "Its gap is called direct or indirect in the zone of the magnetic cell, which is twice as large as the crystal's primitive cell and folds its bands.", "r²SCAN+rVV10 can choose the wrong magnetic order, or give one to a crystal that really has none."], "caution": "Some of these results are doubtful; see the notes after them.", "values": {"formation_energy_eV_per_atom": -0.677, "energy_above_hull_meV_per_atom": 43, "cohesive_energy_eV_per_atom": 2.57, "band_gap_eV": 0.13, "gap_is_direct": false, "least_direct_gap_eV": 0.27, "density_g_per_cm3": 4.65, "volume_Å3_per_atom": 29.2, "magnetic_order": "antiferromagnetic", "kind_of_order_is_decided_in_this_method": true, "net_moment_μB_per_formula_unit": 0.0, "dimensions_of_bonding": 3, "is_polar": true, "nearest_neighbours_Å": {"Cu–Br": 2.35, "Ag–Br": 2.5, "Rb–Br": 3.52}, "neighbours": {"Rb": "12 Br at 3.52 to 4.09 Å [distorted RbBr₁₂ cuboctahedron; 3 more Br at 4.75 to 4.87 Å]", "Ag": "6 Br (4 at 2.50 to 2.55 and 2 at 3.09 Å) [AgBr₆ octahedron, uneven bonds, angles 83 to 96°]", "Cu": "6 Br (4 at 2.35 to 2.41 and 2 at 3.09 Å) [CuBr₆ octahedron, uneven bonds, angles 86 to 96°]", "Br1": "1 Ag at 2.50 Å, 2 Cu at 3.09 Å and 1 Rb at 3.52 Å", "Br2": "1 Ag at 2.51 Å and 3 Rb (1 at 3.71 and 2 at 3.73 Å)", "Br3 and Br4": "1 Cu at 2.41 Å, 1 Ag at 2.54 to 2.55 Å (Cu–Br–Ag 94 to 95°) and 2 Rb at 4.03 to 4.09 Å", "Br5": "1 Cu at 2.36 Å and 3 Rb (2 at 3.74 and 1 at 3.81 Å)", "Br6": "1 Cu at 2.35 Å, 2 Ag at 3.09 Å and 1 Rb at 3.58 Å"}, "shortest_distances_of_other_pairs_Å": {"Ag–Cu": 3.64}, "lowest_mixture_of_other_formulas": [{"formula": "RbAgBr3", "space_group": "P4mm", "share_of_atoms": 0.556, "formation_energy_eV_per_atom": -1.043, "structure_is_from": "the Materials Project"}, {"formula": "CuBr2", "space_group": "C2/m", "share_of_atoms": 0.333, "formation_energy_eV_per_atom": -0.422, "structure_is_from": "the Materials Project"}, {"formula": "Br2", "share_of_atoms": 0.111}], "energy_above_that_mixture_meV_per_atom": 43}, "structure": {"cell": {"a": 10.992, "b": 6.164, "c": 7.883, "beta": 100.26}, "sites": [["Rb", "2a", 0, 0, 0], ["Ag", "2a", 0.3534, 0, 0.5826], ["Cu", "2a", 0.6431, 0, 0.4199], ["Br", "2a", 0.131, 0, 0.4417], ["Br", "2a", 0.3129, 0, 0.8856], ["Br", "2a", 0.426, 0, 0.2946], ["Br", "2a", 0.5849, 0, 0.7002], ["Br", "2a", 0.6844, 0, 0.136], ["Br", "2a", 0.8517, 0, 0.5574]], "relaxed_in": "r²SCAN+rVV10", "before_relaxation": {"source": "a calculated one from the Alexandria database", "space_group": "P1", "cell": {"a": 6.708, "b": 7.139, "c": 7.898, "alpha": 93.37, "beta": 103.64, "gamma": 109.47}, "sites": [["Rb", "1a", 0, 0, 0], ["Ag", "1a", 0.3203, 0.5484, 0.6422], ["Cu", "1a", 0.6772, 0.4594, 0.3713], ["Br", "1a", 0.3459, 0.2562, 0.433], ["Br", "1a", 0.4039, 0.8264, 0.8977], ["Br", "1a", 0.6187, 0.2078, 0.1336], ["Br", "1a", 0.6727, 0.7444, 0.5569], ["Br", "1a", 0.9681, 0.3378, 0.7026], ["Br", "1a", 0.9993, 0.6613, 0.3125]]}}, "notes_on_the_results": {"notes": ["The crystal's relaxation began in space group P1 with 9 atoms in the primitive cell, and ended within 0.03 Å of the higher symmetry of space group Cm.", "Through its 6 Br, Ag shares edges with 3 Cu, and corners with 2 Ag (Ag–Br–Ag 173°). Through its 6 Br, Cu shares edges with 3 Ag, and corners with 2 Cu (Cu–Br–Cu 171°). That count leaves out Rb.", "Started from a learned potential's guess instead, DFT relaxes the crystal into another form, which isn't clearly lower.", "In r²SCAN+rVV10, a gap as narrow as this crystal's is often half the real one, or less."], "on_the_method": {"known_error": "On compounds with a large volume per atom in our tests, it missed measured formation enthalpies by 0.06 eV per atom and volumes by 1.7% on average. Its competing phases and elements may have used any of our builds. Put on one zero, their energies agreed within 0.13 meV per atom in nine of ten, but about one magnetic run in fifty ended in another state."}}, "run_times": {"relaxation_and_ground_state": ["The learned potential PET-MAD, first guess at the structure, which DFT may not use (9 atoms): 16 s on 4 vCPUs (AMD EPYC).", "r²SCAN+rVV10 single point, 34 runs: from 6 s (9 atoms, 144 k-points, light settings) to 5.1 min (18 atoms, 192 k-points, spin-polarised) on 16 vCPUs, summing to 19 min.", "r²SCAN+rVV10 relaxation, 11 runs: from 14 s (9 atoms, 72 k-points, spin-polarised, 2 steps) to 1.9 min (18 atoms, 45 k-points, spin-polarised, 6 steps) on 16 vCPUs, summing to 9.8 min.", "r²SCAN+rVV10 single point with band energies, 3 runs (18 atoms, 192 k-points, spin-polarised): from 73 s (bands at 112 k-points) to 1.9 min (bands at 45 k-points) on 16 vCPUs, summing to 4.5 min.", "Together these used 8.8 vCPU-hours."]}}